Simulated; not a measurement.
{"formula": "CsLaTe2", "space_group": "R-3m", "property": "relaxed structure and formation energy", "method": {"name": "r²SCAN+rVV10", "program": "dft", "known_error": "On compounds with a large volume per atom in our tests, it missed measured formation enthalpies by 0.06 eV per atom and volumes by 1.7% on average. Its competing phases and elements may have used any of our builds. Put on one zero, their energies agreed within 0.13 meV per atom in nine of ten, but about one magnetic run in fifty ended in another state."}, "notes": ["A learned potential took the relaxation's first steps, and DFT finished it. No distortion of lower symmetry was looked for, except any that an order of spins or orbitals brings, so the crystal may be unstable against one.", "The values with spin–orbit coupling rest on a further run, with no atom moved. All the others leave it out.", "The hull is built from a list of measured and predicted phases of these elements, in the same method. Most of those were relaxed by a learned potential and then loosely by DFT, which in a few left the potential's cell as it was.", "The formation energy is relative to bcc Cs, double hcp La and trigonal Te.", "Our list of phases has no other structure of this formula, so none was compared.", "The gap in r²SCAN+rVV10 is typically 20 to 30% too narrow, by our tests.", "With spin–orbit coupling a gap in r²SCAN+rVV10 is usually too narrow, so it needn't be nearer the real one than the gap without."], "structure": {"cell": {"a": 4.729, "c": 26.561}, "sites": [["Cs", "3a", 0, 0, 0], ["La", "3b", 0, 0, 0.5], ["Te", "6c", 0, 0, 0.2329]], "relaxed_in": "r²SCAN+rVV10", "before_relaxation": {"source": "a calculated one, made by putting other elements into a structure from the Materials Project or the Crystallography Open Database and relaxing it with the learned potential PET-OMat", "space_group": "R-3m", "cell": {"a": 4.776, "c": 26.85}, "sites": [["Cs", "3a", 0, 0, 0], ["La", "3b", 0, 0, 0.5], ["Te", "6c", 0, 0, 0.2318]]}}, "values": {"formation_energy_eV_per_atom": -1.759, "energy_above_hull_meV_per_atom": 0, "cohesive_energy_eV_per_atom": 4.26, "band_gap_eV": 1.89, "gap_is_direct": false, "least_direct_gap_eV": 2.33, "density_g_per_cm3": 5.1, "volume_Å3_per_atom": 42.86, "magnetic_order": "none", "formation_energy_with_spin_orbit_eV_per_atom": -1.754, "band_gap_with_spin_orbit_eV": 1.64, "least_direct_gap_with_spin_orbit_eV": 2.1, "dimensions_of_bonding": 3, "is_polar": false, "nearest_neighbours_Å": {"La–Te": 3.25, "Cs–Te": 3.82}, "neighbours": {"Cs": "6 Te at 3.82 Å [CsTe₆ octahedron, angles 77 to 103°]", "La": "6 Te at 3.25 Å [LaTe₆ octahedron, angles 87 to 93°]", "Te": "3 La at 3.25 Å and 3 Cs at 3.82 Å"}, "lowest_mixture_of_other_formulas": [{"formula": "La2Te3", "space_group": "Pnma", "share_of_atoms": 0.625, "formation_energy_eV_per_atom": -1.885, "structure_is_by_analogy": true}, {"formula": "Cs2Te", "space_group": "Pnma", "share_of_atoms": 0.375, "formation_energy_eV_per_atom": -1.257, "structure_is_from": "the Materials Project"}], "energy_above_that_mixture_meV_per_atom": -110}, "notes_on_the_results": {"notes": ["Through its 6 Te, La shares edges with 6 La. That count leaves out Cs.", "The relaxed crystal is itself among the listed phases, one built by analogy with a form of CsNdTe₂.", "No moments survive from a start with parallel spins.", "The band gap is indirect, from Γ to the zone-boundary point k = (0, 0.5, 1). The least direct gap lies at the zone-boundary point k = (0, 0.5, 1). Here k is in the reciprocal axes of the conventional cell."]}, "run_times": {"relaxation_and_ground_state": ["The learned potential PET-MAD, first guess at the structure, which DFT may not use (4 atoms): 8 s on 4 vCPUs (AMD EPYC).", "r²SCAN+rVV10 single point, 2 runs (4 atoms): 6 s (49 k-points) and 7 s (50 k-points, spin-polarised) on 4 vCPUs (Intel Xeon 6975P-C).", "r²SCAN+rVV10 relaxation, 2 runs (4 atoms): 6 s (256 k-points, 3 steps) and 15 s (50 k-points, 6 steps) on 4 vCPUs.", "r²SCAN+rVV10 single point with band energies, 2 runs (4 atoms, 50 k-points): 5 s (bands at 48 k-points) and 6 s (bands at 13 k-points) on 4 vCPUs (Intel Xeon 6975P-C).", "r²SCAN+rVV10+SOC single point with band energies, 2 runs (4 atoms, 49 k-points): 5 s (bands at 9 k-points) and 16 s (with a search for the band edges over many further k-points) on 4 vCPUs (Intel Xeon 6975P-C).", "Together these used 4.9 vCPU-minutes."]}}